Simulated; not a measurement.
{"formula": "CaLaPt10Sb2", "space_group": "R-3", "property": "orbital make-up of the electronic states", "method": {"name": "r²SCAN, with Löwdin's projections of the states", "program": "our DFT code", "known_error": "In our tests on 61 crystals, our DFT code and VASP agreed within 0.05 eV on a centre and 1 point on a share nine times in ten, but another choice of orbitals often changes a share by 10 to 60% of itself, and typically moves a centre by 0.1 eV, or by 0.3 for an early metal's d and 0.7 for a metal's p."}, "notes": ["Our DFT code projects the states on free atoms' orbitals, made orthogonal by Löwdin's method, and our own script averages over energy, so counts and shares are approximate.", "A shell's centre is the mean energy of the middle 80% of its filled states, over all its element's atoms, and its marks are the means around their 10% and 90% points. Its count includes its share of the bonds, so a formally empty shell has one too.", "Energies are from the Fermi level, and states are counted down to −12 eV, or −17 for La 5d, Sb 5s and Sb 5p. A shell may have gaps between its marks, so its centre is a mean and needn't be a level. Weight in a distant band can pull a mark far out, and the centre too.", "Densities of states are of both spins, and are converged to about 5%, except beside narrow peaks and in dips. Those at the Fermi level are averaged over about 0.1 eV, so beside a steep edge they take in its tail.", "The rest of the states lies in shells that aren't named, such as most elements' outer s, or in no orbital, as between the atoms. Most metals' empty p shells aren't projected on, so their neighbours' counts and shares take in part of that weight.", "The empty d shell of Ca is projected on for the shares, and not for the counts.", "The d shells of Ca and La are wide enough to take in part of the neighbours' states, so their weight in the filled states and at the Fermi level can be too high.", "The f shell of La is empty in the free atom, so its count is mixed in from other states, and its weight in the filled states and at the Fermi level depends much on the projection.", "These states are calculated without spin–orbit coupling, which would split Pt 5d and Sb 5p."], "values": {"filled_shells": {"La 5d": {"electrons_per_atom": 2.1, "centre_eV": -3.42, "lower_mark_eV": -6.5, "upper_mark_eV": -0.9}, "La 4f": {"electrons_per_atom": 0.2, "centre_eV": -2.12, "lower_mark_eV": -4.9, "upper_mark_eV": -0.4}, "Pt 5d": {"electrons_per_atom": 9.0, "centre_eV": -3.22, "lower_mark_eV": -5.6, "upper_mark_eV": -1.1}, "Sb 5s": {"electrons_per_atom": 1.6, "centre_eV": -10.14, "lower_mark_eV": -11.4, "upper_mark_eV": -2.6}, "Sb 5p": {"electrons_per_atom": 3.2, "centre_eV": -4.66, "lower_mark_eV": -6.9, "upper_mark_eV": -1.1}}, "states_at_the_fermi_level_per_eV_per_atom": 0.67, "mean_states_per_eV_per_atom_in_ranges_from_the_fermi_level": {"−1.5 to 0 eV": 0.85, "−0.3 to 0 eV": 0.65, "0 to 0.3 eV": 0.44, "0 to 1.5 eV": 0.39}, "shares_at_the_fermi_level_percent": {"Pt 5d": 71, "Sb 5p": 9, "Ca 3d": 2, "La 5d": 2, "Sb 5s": 1, "La 4f": 1, "the rest": 13}, "states_at_the_fermi_level_per_eV_per_atom_of_its_element": {"Ca 3d": 0.18, "La 5d": 0.18, "La 4f": 0.059, "Pt 5d": 0.67, "Sb 5s": 0.065, "Sb 5p": 0.44}}, "structure": {"cell": {"a": 5.377, "c": 31.173}, "sites": [["Ca", "3a", 0, 0, 0], ["La", "3b", 0, 0, 0.5], ["Pt", "6c", 0, 0, 0.1659], ["Pt", "6c", 0, 0, 0.3123], ["Pt", "18f", 0.0019, 0.4478, 0.5733], ["Sb", "6c", 0, 0, 0.3932]], "relaxed_in": "r²SCAN", "starting_structure": "a calculated one, made by putting other elements into a structure from the Materials Project or the Crystallography Open Database and relaxing it with the learned potential PET-OMat"}, "ground_state": {"method": "r²SCAN", "program": "our DFT code", "energy_above_hull_meV_per_atom": 25, "magnetic_order": "none"}, "notes_on_the_results": {"notes": ["Within 1.5 eV of the Fermi level the density of states, per eV and atom and averaged over about 0.1 eV, is highest (1.47) at the lower end of that range. Within 1.5 eV of the Fermi level it is lowest (0.31) at +1.05 eV."]}, "run_times": {"this_property": ["Our DFT code, r²SCAN single point with density of states, 2 runs (14 atoms, 8×8×8 k-mesh, 14×14×14 k-mesh for the density of states): 71 s to 2.1 min each on 16 vCPUs.", "Of these, the runs added for the analysis of the shells (methods run: r²SCAN) used 19 vCPU-minutes.", "Of these, the runs added for the analysis of the Fermi level (methods run: r²SCAN) used 34 vCPU-minutes.", "A calculation may also rest on runs that weren't added for it."]}}